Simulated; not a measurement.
{"formula": "Tl2PbPu3O12", "space_group": "P-1", "property": "orbital make-up of the electronic states", "method": {"name": "r²SCAN+U (U = 1 eV on Pu), with Löwdin's projections of the states", "program": "dft", "known_error": "We haven't tested it with a U on an f shell, and without a U another choice of orbitals often changes a share by 10 to 60% of itself, and typically moves a centre by 0.1 eV, or by 0.3 for an early metal's d and 0.7 for a metal's p."}, "notes": ["The DFT code projects the states on free atoms' orbitals, made orthogonal by Löwdin's method, and our own script averages over energy, so counts and shares are approximate.", "A shell's centre is the mean energy of the middle 80% of its filled states, over all its element's atoms, and its marks are the means around their 10% and 90% points. Its count includes its share of the bonds, so a formally empty shell has one too.", "What a shell has below the lowest energy that is counted, as in the 2s bands of N, O and F, is left out, so its count can be short.", "Energies are from the valence-band top, and states are counted down to −12 eV, or −17 for Tl 6s and Pb 6s. A shell may have gaps between its marks, so its centre is a mean and needn't be a level. Weight in a distant band can pull a mark far out, and the centre too.", "The U lowers the filled states of the shell that it acts on and raises the empty ones, so these figures depend on its size.", "In reality the 5f states of Pu are much changed by spin–orbit coupling and by correlation, which are left out, so their figures are only a rough guide.", "The shares of the highest filled and the lowest empty state are means over any states that are degenerate with them. Those within 0.3 eV can differ, since a flatter band nearby can outweigh that state.", "The rest of the states lies in shells that aren't named, such as most elements' outer s, or in no orbital, as between the atoms. Most metals' empty p shells aren't projected on, so their neighbours' counts and shares take in part of that weight.", "The d shell of Pu is wide enough to take in part of the neighbours' states, so its weight in the filled states can be too high.", "These states are calculated without spin–orbit coupling, which would split Pb 6p and Tl 6p.", "The remaining notes are on the crystal's structure and ground state.", "With spin–orbit coupling a gap in r²SCAN+U is usually too narrow, so it needn't be nearer the real one than the gap without.", "r²SCAN+U can choose the wrong magnetic order, or give one to a crystal that really has none.", "With a U, an order of the f orbitals can distort a crystal far more than it really does."], "caution": "The crystal's structure or ground state is in some doubt; see the notes after the results.", "structure": {"cell": {"a": 7.097, "b": 7.105, "c": 7.251, "alpha": 67.91, "beta": 68.11, "gamma": 69.01}, "sites": [["Tl", "2i", 0.4075, 0.4007, 0.3735], ["Pb", "1a", 0, 0, 0], ["Pu", "1b", 0, 0, 0.5], ["Pu", "1c", 0, 0.5, 0], ["Pu", "1d", 0.5, 0, 0], ["O", "2i", 0.1126, 0.7345, 0.761], ["O", "2i", 0.1354, 0.5342, 0.1495], ["O", "2i", 0.1499, 0.1329, 0.5362], ["O", "2i", 0.2605, 0.889, 0.2501], ["O", "2i", 0.2621, 0.2558, 0.8922], ["O", "2i", 0.4592, 0.858, 0.8609]], "relaxed_in": "r²SCAN+U (U = 1 eV on Pu)", "starting_structure": "a calculated one from the Alexandria database"}, "values": {"filled_shells": {"Tl 6s": {"electrons_per_atom": 1.8, "centre_eV": -2.77, "lower_mark_eV": -5.0, "upper_mark_eV": -0.6}, "Tl 6p": {"electrons_per_atom": 0.4, "centre_eV": -2.92, "lower_mark_eV": -4.6, "upper_mark_eV": -0.9}, "Pb 6s": {"electrons_per_atom": 1.8, "centre_eV": -5.6, "lower_mark_eV": -7.2, "upper_mark_eV": -1.4}, "Pb 6p": {"electrons_per_atom": 0.7, "centre_eV": -3.33, "lower_mark_eV": -4.5, "upper_mark_eV": -0.9}, "Pu 6d": {"electrons_per_atom": 1.6, "centre_eV": -3.7, "lower_mark_eV": -5.4, "upper_mark_eV": -2.2}, "Pu 5f": {"electrons_per_atom": 4.7, "centre_eV": -2.09, "lower_mark_eV": -3.4, "upper_mark_eV": -0.7}, "O 2p": {"electrons_per_atom": 4.4, "centre_eV": -2.48, "lower_mark_eV": -4.2, "upper_mark_eV": -0.7}}, "shares_within_0.3_eV_of_the_valence_band_top_percent": {"O 2p": 60, "Pu 5f": 23, "Tl 6s": 9, "Pb 6s": 1, "Tl 6p": 1, "the rest": 5}, "shares_within_0.3_eV_of_the_conduction_band_bottom_percent": {"Pu 5f": 86, "O 2p": 10, "Pb 6p": 1, "Pu 6d": 1, "the rest": 2}, "shares_of_the_highest_filled_state_percent": {"O 2p": 62, "Tl 6s": 16, "Pu 5f": 14, "Pb 6s": 1, "the rest": 6}, "shares_of_the_lowest_empty_state_percent": {"Pu 5f": 88, "O 2p": 6, "Pb 6p": 3, "the rest": 2}, "other_spins_edge_below_the_valence_band_top_eV": 0.01, "other_spins_edge_above_the_conduction_band_bottom_eV": 0.08, "top_and_bottom_have_opposite_spins": true}, "ground_state": {"method": "r²SCAN+U", "program": "dft", "energy_above_hull_meV_per_atom": 215, "magnetic_order": "ferrimagnetic", "kind_of_order_is_decided_in_this_method": false}, "notes_on_the_results": {"notes": ["The remaining notes are on the crystal's structure and ground state.", "The crystal's relaxation began in space group R-3m with 18 atoms in the primitive cell, and didn't keep that symmetry.", "The ground state's moments on plutonium are the spins alone, without the orbital moments that spin–orbit coupling brings. The real moments on plutonium, and their order, may be quite different, or they may vanish.", "The magnetic order is undecided, since the lowest states are too close to rank with confidence.", "The gap depends on the order: in r²SCAN+U and on the same k-points, another state, with opposed spins and no net moment, has a gap that is 0.06 eV wider.", "The electrons with a U may settle in several states, and this is the lowest that a search found in this cell."]}, "run_times": {"this_property": ["r²SCAN+U single point with density of states (18 atoms, 4×4×4 k-mesh, 9×9×9 k-mesh for the density of states, spin-polarised): 11 min on 16 vCPUs (Intel Xeon)."]}}